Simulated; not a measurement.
{"formula": "EuV(PO4)2", "space_group": "C2/m", "property": "plasma frequency and Fermi velocity", "method": {"name": "r²SCAN+U (U = 1 eV on V)", "program": "The DFT code and BoltzTraP2 26.3.1", "known_error": "In our tests on 28 metals, its plasma frequencies missed the measured ones by 13% in the median and were mostly too high, most of all in the magnets Fe and FeSn, at 1.7 and 2.6 times the measured."}, "notes": ["BoltzTraP2 interpolated the bands from 1063 irreducible k-points. The sums over the Fermi surface are at 300 K, without spin–orbit coupling. The plasma frequency is Drude's, unscreened. All electrons are taken to have one mean free path λ, which isn't calculated. Correlations that make electrons heavier are left out.", "These figures depend on the U, and this method can leave a real Mott insulator metallic.", "These are the figures of the magnetic order that is given, and can change much with that order.", "The remaining notes are on the crystal's structure and ground state.", "r²SCAN can make the volume of a compound of divalent Eu 5% too small. It also binds trivalent Eu too weakly, by about 0.6 eV for each Eu atom beyond its usual error, in our test against measurement.", "r²SCAN+U can choose the wrong magnetic order, or give one to a crystal that really has none."], "caution": "Some of these results are doubtful; see the notes after them.", "values": {"plasma_frequency_eV": 0.51, "rms_fermi_velocity_1e5_m_per_s": 0.37, "resistivity_times_mean_free_path_1e-16_ohm_m2": 82.1, "lowest_plasma_frequency_eV": 0.29, "highest_plasma_frequency_eV": 0.68, "resistivity_times_mean_free_path_along_best_axis_1e-16_ohm_m2": 52.5, "resistivity_times_mean_free_path_along_worst_axis_1e-16_ohm_m2": 187, "spin_polarisation_of_current_percent": 100}, "structure": {"cell": {"a": 7.902, "b": 5.222, "c": 7.153, "beta": 93.96}, "sites": [["Eu", "2a", 0, 0, 0], ["V", "2c", 0, 0, 0.5], ["P", "4i", 0.3675, 0, 0.7235], ["O", "4i", 0.2348, 0, 0.5573], ["O", "4i", 0.2981, 0, 0.9164], ["O", "8j", 0.0229, 0.2556, 0.2918]], "relaxed_in": "r²SCAN+U (U = 1 eV on V)", "starting_structure": "a calculated one from the Alexandria database"}, "ground_state": {"method": "r²SCAN+U", "program": "dft", "energy_above_hull_meV_per_atom": 9, "magnetic_order": "ferromagnetic", "kind_of_order_is_decided_in_this_method": false}, "notes_on_the_results": {"notes": ["The plasma frequency is 0.68 eV along a, 0.50 along b and 0.29 normal to the ab plane, with a root mean square of 0.51.", "The resistivity times λ is 52.5 × 10⁻¹⁶ Ω m² at 2° from a, 82.1 along b and 187 at 2° from the normal to the ab plane, with a harmonic mean of 82.1.", "The mean plasma frequency is 0.51 eV for the majority spin and 0.00 eV for the minority spin, which add in squares. In these sums the two spins have 0.90 and 0.00 states per eV and atom. With one relaxation time, the current's spin polarisation is 100%, in favour of the majority spin.", "r²SCAN+U puts europium's filled 4f states too high, so the real crystal may be a semiconductor, with no Fermi surface.", "The remaining notes are on the crystal's structure and ground state.", "The crystal lies 9 meV per atom above another structure of this formula, one built by analogy with a form of SrTiP₂O₈, in space group C2/c.", "Its Eu has a moment of about 6 μB, which marks it as trivalent, or nearly so. The real trivalent ion has no moment in its ground state, since its orbital moment, which is left out here, cancels its spin. r²SCAN+U also puts its one empty majority-spin 4f level at or just above the Fermi level, which closes any real gap or makes it far too narrow.", "The magnetic order is undecided, since the lowest states are too close to rank with confidence.", "The ground state's Fermi level lies about 0.1 eV below a gap of about 0.9 eV, with 1 hole between them for every 12 atoms. r²SCAN puts europium's filled 4f states too high, which often closes a gap, and then makes its magnetic order unreliable. In that functional the crystal's electrons nearly fill whole bands, so the real one may well be a semiconductor."]}, "run_times": {"this_property": ["r²SCAN+U single point with band energies, 6 runs (12 atoms, 768 k-points, spin-polarised): from 28 s (bands at 163 k-points) to 69 s (bands at 404 k-points) on 16 vCPUs (Intel Xeon), summing to 4.9 min.", "BoltzTraP2, band interpolation and Boltzmann transport, 3 runs (12 atoms, 3 bands): from 3 s (163 irreducible k-points) to 7 s (1,063 irreducible k-points) on 4 vCPUs (AMD EPYC), summing to 13 s.", "Together these used 80 vCPU-minutes."]}}